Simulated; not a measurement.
{"formula": "K2BaRuO4", "space_group": "I-4m2", "property": "Mössbauer parameters", "of": {"nucleus": "99Ru"}, "method": {"name": "r²SCAN", "program": "dft", "known_error": "In our tests its isomer shifts missed 11 measured ones by 0.06 mm/s on average, of a range of 1.9."}, "notes": ["The parameters are for atoms at rest. Velocities are for the γ ray of 89.4 keV. The coupling is eQVzz, for the excited level's tabulated quadrupole moment Q of +231 mb (Stone, IAEA, INDC(NDS)-0833, 2021).", "The hyperfine field rests on the calculated magnetic order, leaves out its orbital and dipolar parts, which can be as large, and isn't given as a value. In our tests on two oxides, with parallel spins, it was 0.9 and 2.9 times the measured one.", "The isomer shift is against Ru metal, from the density at the nucleus by a straight line that is fitted to the measured shifts of 11 sites. Four of those are complex ions, which we calculated in salts of our own choice. We haven't compared this nucleus's calculated couplings with measured ones.", "The gradients are those of the magnetic state, whose order, uneven filling of the orbitals or slight distortion can give a site a gradient or an asymmetry that the structure's symmetry forbids.", "The gradient at Ru depends on how its open d shell is filled, which spin–orbit coupling, left out here, can change. In our tests on four salts of Fe with nearly degenerate d orbitals, the splittings were mostly 1.6 to 3 times too large.", "The remaining notes are on the crystal's structure and ground state.", "r²SCAN can choose the wrong magnetic order, or give one to a crystal that really has none."], "caution": "The crystal's structure or ground state is in some doubt; see the notes after the results.", "values": {"sites": {"Ru": {"isomer_shift_mm_per_s": 0.42, "quadrupole_coupling_mm_per_s": 0.1, "Vzz_1e21_V_per_m2": 1.23, "asymmetry": 0, "Vzz_axis": "along c", "contact_hyperfine_field_T": null}}}, "structure": {"cell": {"a": 6.279, "c": 7.07}, "sites": [["K", "2a", 0, 0, 0], ["K", "2c", 0, 0.5, 0.25], ["Ba", "2b", 0, 0, 0.5], ["Ru", "2d", 0, 0.5, 0.75], ["O", "8h", 0.2882, 0.7882, 0.25]], "relaxed_in": "r²SCAN", "starting_structure": "a calculated one from the Alexandria database"}, "ground_state": {"method": "r²SCAN", "program": "dft", "energy_above_hull_meV_per_atom": 52, "magnetic_order": "ferromagnetic"}, "notes_on_the_results": {"notes": ["At Ru the calculation gives a contact hyperfine field of −28.0 T, counted as positive along the crystal's net spin moment.", "By Löwdin's projections, Ru's d orbitals hold 6.31 electrons, and dxy + dx²−y² − (dxz + dyz)/2 − dz² is −1.21, with z along the axis of Vzz. These counts move charge from anions to cations, so they compare only between sites with like neighbours, and to about 0.03 electron. A positive imbalance makes Vzz more positive, but uneven p orbitals, which aren't counted, often outweigh it.", "The remaining notes are on the crystal's structure and ground state.", "Without a U, the gap in r²SCAN of a compound with moments on an open d shell can be several times too narrow.", "The ground state leaves out spin–orbit coupling, which is strong on Ru, and can change or remove the moments, and with them the order and any gap."]}, "run_times": {"this_property": ["r²SCAN single point with electric field gradients (8 atoms, 432 k-points, spin-polarised): 41 s on 4 vCPUs (Intel Xeon).", "r²SCAN single point (8 atoms, 432 k-points, spin-polarised): 46 s on 4 vCPUs (Intel Xeon).", "Together these used 5.8 vCPU-minutes."]}}